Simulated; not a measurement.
{"formula": "CsLiPuSe3", "space_group": "Cmcm", "property": "magnetic ground state among collinear orders", "method": {"name": "r²SCAN+rVV10", "program": "dft", "known_error": "On compounds of Ce, Yb and the actinides in our tests, it told rightly whether a magnet has a net moment or is an antiferromagnet in 29 of 41, and gave moments to 30 of 43 that have no magnetic order."}, "notes": ["The moments are spins alone, and a site's is that within a sphere whose radius is about 0.4 of its atom's shortest bond.", "A label such as Se1 counts that element's sites, in the structure's order.", "The values with spin–orbit coupling rest on a further run, with no atom moved and the spins started along c. All the others leave it out. A small change in an actinide's spin doesn't show that the coupling matters little.", "A partly filled 5f shell has several states in r²SCAN, and a calculation can end in one that is up to 0.1 eV per atom above the lowest, with another gap and another ranking of the magnetic orders.", "The moments on plutonium are the spins alone, without the orbital moment, which opposes the spin and is usually as large or larger. The real moments on plutonium, and their order, may be quite different, or they may vanish. With five 5f electrons plutonium's real moment is about 1 μB at most, and with six it is zero, so a larger spin here doesn't mean a larger real moment.", "r²SCAN puts the filled 5f levels of plutonium too high and the empty ones too low, so the real gap may be much wider than r²SCAN's."], "caution": "Some of these results are doubtful; see the notes after them.", "structure": {"cell": {"a": 4.259, "b": 15.264, "c": 10.925}, "sites": [["Cs", "4c", 0, 0.2594, 0.25], ["Li", "4c", 0, 0.5398, 0.25], ["Pu", "4a", 0, 0, 0], ["Se", "4c", 0, 0.9504, 0.25], ["Se", "8f", 0, 0.3825, 0.5468]], "relaxed_in": "r²SCAN+rVV10", "starting_structure": "a calculated one from the Open Quantum Materials Database"}, "values": {"magnetic_order": "antiferromagnetic", "kind_of_order_is_decided_in_this_method": false, "net_moment_μB_per_formula_unit": 0.0, "site_moments_μB": {"Pu": [4.19, -4.19], "Se1": [0.08, -0.08], "Se2": [0.1, -0.1]}, "with_spin_orbit": {"sizes_of_spin_moments_μB": {"Pu": 3.97}}, "without_it_on_the_same_k_points": {"sizes_of_spin_moments_μB": {"Pu": 4.19}}, "list_of_orders": [{"order": "the ground state's order (spins opposed in none of the Pu–Pu pairs at 4.26 Å, none at 5.46 Å and all at 7.92 Å)", "energy_meV_per_magnetic_atom": -0.5}, {"order": "parallel spins", "energy_meV_per_magnetic_atom": 0}, {"order": "spins opposed in none of the Pu–Pu pairs at 4.26 Å, half at 5.46 Å and all at 7.92 Å", "energy_meV_per_magnetic_atom": 5.4}, {"order": "spins opposed in none of the Pu–Pu pairs at 4.26 Å, half at 5.46 Å and none at 7.92 Å", "energy_meV_per_magnetic_atom": 5.9}, {"order": "spins opposed in none of the Pu–Pu pairs at 4.26 Å, all at 5.46 Å and all at 7.92 Å", "energy_meV_per_magnetic_atom": 10.8}]}, "ground_state": {"method": "r²SCAN+rVV10", "program": "dft", "energy_above_hull_meV_per_atom": 0}, "notes_on_the_results": {"notes": ["By their coarse meshes of k-points, the list's energies can be several meV off.", "The magnetic order is undecided, since the lowest states are too close to rank with confidence. One of them has a net moment of 4.0 μB per formula unit, and the values are for another. Spins are parallel out to 6.93 Å, and opposed in all of the Pu–Pu pairs at 7.92 Å and in none at 8.52 Å. The spins form alternating (010) layers, 7.6 Å apart. The pairs that Se bridges at over 140° are Pu–Se–Pu at 5.46 Å (149°), all parallel.", "This is the lowest state found from nine collinear starts. The list's distances and energies, per Pu, are from rougher runs with fewer k-points, on the structure relaxed from parallel spins. With the full k-points, and relaxed only where that promised a gain, this state lies 0.4 meV per Pu below parallel spins. Relaxing this order promised next to no gain, so its structure is the one to which the parallel start relaxed. The list leaves out further states, from +11.4 up.", "The ground state's band edges weren't searched for again with spin–orbit coupling, so its gap with that may be too wide.", "A run with spin–orbit coupling can settle in several states, so it was started both afresh and from the saved density of a run without the coupling. The start from the density gives the values with the coupling, since it ended 16 meV per Pu atom below the fresh start, which had a gap of 0.59 eV. These starts can't rule out a still lower state. Each run that read the density was on the DFT code, and its time includes a repeat of the run that saved it."]}}